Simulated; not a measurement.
{"formula": "Na2ZnGe", "space_group": "Cmcm", "property": "electron–phonon coupling and superconductivity", "method": {"name": "An attempt at harmonic phonons and their coupling to the electrons by linear response in r²SCAN, without spin–orbit coupling, and then at the isotropic Eliashberg equations, with an assumed μ* of 0.13, the conventional value (arXiv:cond-mat/9604124), which we take at the phonons' root mean square energy", "program": "dft"}, "notes": ["The DFT code relaxed the crystal again in r²SCAN, where its volume is the same. Linear response gave its harmonic phonons and their coupling to the electrons, on a mesh that stands for a supercell 12 Å wide. The electrons' smearing of 0.4 eV, with which the phonons were calculated, can hide a weak charge-density wave. For the sums over the Fermi surface, the phonons and their coupling were interpolated onto a much denser mesh."], "caution": "Some of these results are doubtful; see the notes after them.", "structure": {"cell": {"a": 9.146, "b": 7.387, "c": 5.43}, "sites": [["Na", "8g", 0.1743, 0.3579, 0.25], ["Zn", "4a", 0, 0, 0], ["Ge", "4c", 0, 0.7316, 0.25]], "relaxed_in": "r²SCAN", "starting_structure": "a measured one from the Crystallography Open Database"}, "values": {"electron_phonon_coupling_lambda": null, "superconducting_temperature_K": null}, "ground_state": {"method": "r²SCAN", "program": "dft", "energy_above_hull_meV_per_atom": 0, "magnetic_order": "none"}, "notes_on_the_results": {"notes": ["No value is given. It is a semimetal or a poor metal, with a plasma energy of 0.7 eV in r²SCAN, whose few carriers depend too much on the functional and the mesh.", "The run's numbers follow all the same. They may be far off.", "Coupling: λ = 0.07, with 0.06 states per eV per atom at r²SCAN's Fermi level. The phonons that couple have a logarithmic mean of 12.6 meV and a root mean square of 16.4 meV, so λ⟨ω²⟩ = 18 meV². That product goes inversely as the mass of the atoms that move, so it weighs light atoms most, and compares the strength of scattering only between crystals of like masses. The highest phonon is 36.4 meV.", "Phonons under 13.7 meV give half of λ. By wavevector, the 6% of the zone that couples most strongly gives half. The three lowest of the 24 branches give 23%. By the atoms that move, Na gives 0.03, Zn gives 0.01 and Ge gives 0.03.", "Transition: the isotropic Eliashberg equations give none down to 0.1 K with an assumed repulsion of μ* = 0.13, or even 0.10.", "The coupling makes the electrons 1 + λ = 1.07 times as heavy, and with that their heat capacity over the temperature is γ = 0.62 mJ/(mol K²) per formula unit. The bands alone give a plasma energy of E = 0.7 eV and a Fermi speed of v = 0.26 × 10⁶ m/s, in the mean over directions. With no isotropic transition, no gap, penetration depth or coherence length is given.", "With an eighth of the points on the mesh for the Fermi surface, λ comes out 2% higher. The density of states on the mesh for the Fermi surface is 4% below the converged one, so λ is probably about as much too low. The figure that is given for the states at the Fermi level is the converged one, and not the mesh's. The phonons' own mesh wasn't refined. At q = (0.5, 0.5, 0) and q = (0.5, 0.5, 0.5) in the reciprocal axes of the cell that is given, where a distortion would double the primitive cell, the phonons are merely interpolated, so an instability there could be missed.", "The remaining notes are on the crystal's structure and ground state.", "Learned potentials relaxed some other structures of this formula and put them higher, and DFT didn't calculate them, so one may still be lower."], "on_the_method": {"known_error": "In our tests on 39 superconductors it gave 0.3 to 5.5 times the measured transition temperature, and typically 1.3 times, on 20 its λ was typically 1.5 times the value inferred from experiment, and a few metals that hardly superconduct, or don't, got transitions of up to 12 K. Those runs had passed the checks that this one failed."}}, "run_times": {"this_property": ["r²SCAN single point, 2 runs (8 atoms): 7 s (54 k-points) and 23 s (490 k-points) on 4 vCPUs (Intel Xeon).", "r²SCAN relaxation (8 atoms, 200 k-points, 2 steps): 6 s on 16 vCPUs (Intel Xeon).", "r²SCAN DFPT electron–phonon coupling with its ground state, Boltzmann resistivity and Eliashberg equations (8 atoms, 216 k-points, 8-point q-mesh, 4,096-point fine k- and q-mesh): 44 min on 60 vCPUs (Intel Xeon).", "Together these used 44 vCPU-hours."]}}